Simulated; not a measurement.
{"molecule": "ReF5", "what": "The cross section and rate for the ionisation of rhenium pentafluoride by electrons, with its polarisability, in the gas", "formula": "F5Re", "about": "Each species is calculated as one molecule in vacuum, in its lowest form found. Molecules are chosen to fill series, and some have never been made.", "series": ["The ions of MF5, in the gas", "The ions of ReX5, in the gas", "The ions of ReFₙ, in the gas"], "method": {"structure": "The lowest form found of the neutral, a triplet, from starts that the learned potential OrbMol-v2 proposed. It was relaxed in ωB97X-D3(BJ), in PySCF.", "cross_section": "The binary-encounter-Bethe (BEB) model of Kim and Rudd (Phys. Rev. A 50, 3954), a formula with no fitted constant, on the binding and kinetic energies of Hartree–Fock orbitals from PySCF 2.15.1. Those are in def2-TZVP. The level with the largest share (99%) of the orbital that ωB97X-D3(BJ)'s ion lacks is moved to ωB97M-V's vertical ionisation energy, as is any that lies above that, and the others keep Hartree–Fock's energies, which are often too deep. The rates depend strongly on those levels, so they're rougher than the peak. It's the total over all the ions that a collision gives, but leaves out excitation followed by autoionisation. Orbitals of like energies are listed together. Atoms beyond Ne have that basis uncontracted, and SBKJC core potentials, after Huo and Kim (Chem. Phys. Lett. 319, 576). Ionisation from those cores is left out.", "on_G₀W₀'s_levels": "The same sum, on ωB97X-D3(BJ)'s orbitals in that basis, with their binding energies from PySCF's G₀W₀ (density-fitted, by analytic continuation), and with no level moved. Each estimates a band of the photoelectron spectrum, without spin–orbit coupling, though beyond about 20 eV a real band often breaks up into satellites. Levels that DFT puts deeper than 40 eV only keep DFT's energies, and are marked so. A level's make-up is Löwdin's, in the free atoms' orbitals. Each spin has levels of its own, which only roughly stand for the ion's multiplets.", "dipole_and_polarisability": "ωB97M-V without its VV10 term, in PySCF, with all electrons in x2c-TZVPPall and diffuse functions. The polarisability is the electronic part alone, from the dipole in small static fields."}, "checks_against_measurements": ["On 1 measured peak cross section of a transition metal's compound, BEB on Hartree–Fock's levels is off by 0.30 Å² (2.0%), but that is too few to judge. BEB on G₀W₀'s levels is off by 9.7%.", "The rates, and the cross sections away from the peak, aren't checked.", "On 23 measured first photoelectron bands of transition metals' compounds (mostly closed shells), G₀W₀ is off by a mean of 0.25 eV (2.6%) and at most 0.7 eV, which passes the limit of 5% that was set beforehand. Their deeper levels aren't checked.", "On 16 measured polarisabilities (of hydrides, halides, three metallocenes and OsO4), ωB97M-V is off by a mean of 0.31 Å³ (3.6%), which passes the limit of 6% that was set beforehand, as do its trends. It had no case like this one, so this counts as unchecked."], "doubts": ["Some of these results are doubtful; see the notes after them."], "vertical_ionisation_energy_eV": {"ωB97M-V": 10.86, "PBE0-D3(BJ)": 10.66, "r²SCAN-D4": 10.17, "B2GP-PLYP-D3(BJ)": 10.52, "CCSD(T)": 10.7}, "Hartree–Fock_orbitals_[binding_eV,kinetic_eV,electrons]": [[14.2, 81.9, 2, "moved to the ionisation energy"], [17.2, 84.5, 6], [18.3, 86.3, 4], [19.6, 83.7, 7], [20.1, 76.1, 2], [20.5, 85.5, 1], [20.6, 75.3, 2], [21.6, 77.5, 6], [22.4, 67.5, 2], [42.3, 106.2, 3], [43.1, 103.9, 1], [44.7, 106.7, 6], [61.8, 54.2, 1], [63.6, 54.1, 2], [66.9, 53.6, 3], [106.3, 40.3, 1], [109.1, 39.7, 1], [716.8, 1013.4, 10]], "BEB_cross_section_Å²": {"12 eV": 0.0647, "15 eV": 0.242, "20 eV": 0.734, "30 eV": 3.15, "50 eV": 6.06, "70 eV": 7.42, "100 eV": 8.19, "200 eV": 7.79, "500 eV": 5.29, "1000 eV": 3.41}, "its_peak": {"eV": 124, "Å²": 8.31}, "BEB_rate_coefficient_for_Maxwellian_electrons_m³_per_s": {"kT = 2 eV": {"value": 3.9e-17, "with_the_methods'_highest_and_lowest_ionisation_energies": [3.9e-17, 5.9e-17]}, "kT = 3 eV": {"value": 4e-16, "with_the_methods'_highest_and_lowest_ionisation_energies": [4e-16, 5.1e-16]}, "kT = 5 eV": {"value": 3.8e-15, "with_the_methods'_highest_and_lowest_ionisation_energies": [3.8e-15, 4.3e-15]}, "kT = 10 eV": {"value": 3.1e-14, "with_the_methods'_highest_and_lowest_ionisation_energies": [3.1e-14, 3.2e-14]}}, "on_G₀W₀'s_levels": {"G₀W₀_levels_[binding_eV,kinetic_eV,electrons,make-up]": [[10.8, 81.1, 2, "56% Re 5d, 41% F 2p"], [14.7, 85.5, 4, "98% F 2p"], [15.1, 89.9, 2, "98% F 2p"], [15.4, 87.4, 4, "96% F 2p"], [17.0, 85.4, 7, "98% F 2p"], [17.3, 81.7, 2, "90% F 2p"], [17.8, 73.4, 3, "80% F 2p"], [18.7, 66.7, 2, "65% F 2p, 35% Re 5d"], [19.0, 78.0, 6, "74% F 2p, 20% Re 5d"], [36.1, 107.6, 3, "94% F 2s"], [36.8, 104.5, 1, "86% F 2s"], [38.3, 107.8, 6, "90% F 2s"], [56.0, 53.8, 1, "97% Re 5p", "DFT's"], [57.6, 53.7, 3, "97% Re 5p", "DFT's"], [58.7, 53.6, 2, "97% Re 5p", "DFT's"], [95.9, 40.5, 2, "98% Re 5s", "DFT's"], [675.0, 1012.9, 10, "100% F 1s", "DFT's"]], "BEB_cross_section_Å²": {"12 eV": 0.0701, "15 eV": 0.269, "20 eV": 1.58, "30 eV": 4.72, "50 eV": 8.06, "70 eV": 9.52, "100 eV": 10.2, "200 eV": 9.47, "500 eV": 6.3, "1000 eV": 4.02}, "its_peak": {"eV": 114, "Å²": 10.3}, "BEB_rate_coefficient_for_Maxwellian_electrons_m³_per_s": {"kT = 2 eV": 5.6e-17, "kT = 3 eV": 6.5e-16, "kT = 5 eV": 6.2e-15, "kT = 10 eV": 4.5e-14}, "agreement": "Its first level, at 10.79 eV, is 1% below ωB97M-V's vertical ionisation energy without its spin–orbit shift. Its peak is 24% above that on Hartree–Fock's levels, and its rate at kT = 3 eV is 61% above theirs."}, "in_ωB97M-V": {"dipole_moment_D": 0.01, "mean_polarisability_Å³": 6.32}, "atoms_in_ωB97X-D3(BJ)_Å": "Re 0.000 0.000 0.000; F 0.193 1.183 -1.358; F 1.852 -0.395 -0.081; F -1.852 0.396 0.079; F -0.383 -1.734 -0.357; F 0.193 0.551 1.715", "notes_on_the_results": {"doubts": ["CCSD(T) is unsure, since its triples move it by 0.72 eV for the vertical ionisation energy."]}, "run_times": ["ωB97X-D3(BJ) relaxations of a neutral species, with its vibrations, and its single points in four functionals and with spin–orbit coupling, and its ions at that structure, its Hartree–Fock orbitals and its dipole in small fields, in PySCF (6 atoms): 1,117 s on 8 vCPUs (AMD EPYC).", "ωB97X-D3(BJ) single points of a neutral and its cation, with the neutral's Hartree–Fock orbitals and G0W0 levels, in PySCF (6 atoms): 68 s on 4 vCPUs (AMD EPYC)."]}